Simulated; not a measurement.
{"formula": "BiNF3", "space_group": "C2/c", "property": "band gap", "method": {"name": "HSE06, without phonons or spin–orbit coupling, but for the values that name the coupling", "program": "dft", "known_error": "In our tests on 56 compounds of Tl, Pb or Bi, HSE06 without spin–orbit coupling missed the measured gap by 0.5 eV on average, and was usually too wide."}, "notes": ["The change that spin–orbit coupling makes to the gap is from HSE06 made self-consistent with it.", "In our tests on 16 gaps under 4 eV, HSE06 with the coupling was 0.2 eV narrower than measured on average, and it can be 1 eV narrower in an ionic crystal.", "Coordinates of k are in the reciprocal axes of the conventional cell."], "caution": "The crystal's structure or ground state is in some doubt; see the notes after the results.", "structure": {"cell": {"a": 12.128, "b": 11.045, "c": 5.247, "beta": 103.87}, "sites": [["Bi", "8f", 0.1541, 0.1196, 0.5312], ["N", "4e", 0, 0.5629, 0.25], ["N", "4e", 0, 0.6618, 0.25], ["F", "8f", 0.0755, 0.082, 0.0987], ["F", "8f", 0.182, 0.2842, 0.2948], ["F", "8f", 0.2591, -0.0016, 0.8882]], "relaxed_in": "r²SCAN", "starting_structure": "a calculated one from the Alexandria database"}, "values": {"band_gap_eV": 6.57, "gap_type": "direct", "valence_top_at": "zone-boundary point k = (0.5, 0.5, −0.5)", "conduction_bottom_at": "zone-boundary point k = (0.5, 0.5, −0.5)", "least_direct_gap_eV": 6.57, "band_gap_with_spin_orbit_eV": 5.86, "least_direct_gap_with_spin_orbit_eV": 5.86}, "ground_state": {"method": "r²SCAN", "program": "dft", "energy_above_hull_meV_per_atom": 104, "band_gap_eV": 5.65, "band_gap_with_spin_orbit_eV": 4.96, "magnetic_order": "none"}, "notes_on_the_results": {"notes": ["The conduction bands are as low at a point near k = (0.8, 0, −0.55), to within 0.01 eV.", "The remaining notes are on the crystal's structure and ground state.", "The crystal's relaxation moved far from the starting structure."]}, "run_times": {"this_property": ["HSE06 single point with band energies, 2 runs (20 atoms): 13 s (12 k-points, bands at 2 k-points) and 22 s (24 k-points, bands at 5 k-points) on 16 vCPUs (AMD EPYC).", "HSE06+SOC single point with band energies (20 atoms, 12 k-points, bands at 2 k-points): 69 s on 32 vCPUs (AMD EPYC).", "Together these used 46 vCPU-minutes."]}}